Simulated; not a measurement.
{"formula": "Sr3CdBr6Cl2", "space_group": "C2/m", "property": "effective masses", "method": {"name": "r²SCAN+rVV10 without spin–orbit coupling or phonons, as the bare bands' conductivity masses, averaged over each edge's carriers at 300 K", "program": "The DFT code and BoltzTraP2 26.3.1", "known_error": "We have no test on bands as narrow as its holes', whose masses depend strongly on the functional, and whose real carriers often hop as small polarons, while in our tests the electrons' masses of 12 semiconductors were 8% off HSE06's."}, "notes": ["A carrier's mass is the harmonic mean over directions.", "The distance to the next band is the least at one k-point, among the states within 0.1 eV of the edge.", "The remaining notes are on the crystal's structure and ground state.", "The gap of a halide in r²SCAN+rVV10 is typically 25 to 35% too narrow, by our tests."], "values": {"electron_mass_mₑ": 0.51, "electron_masses_by_direction_mₑ": {"along b": 0.41, "at 2° from a": 0.45, "at 2° from the normal to the ab plane": 0.82}, "electron_density_of_states_mass_mₑ": 0.52, "effective_density_of_conduction_states_at_300_K_per_cm3": 9.3e+18, "conduction_bottom_at": "Γ", "distance_to_the_next_conduction_band_eV": 1.66, "hole_mass_mₑ": 5.6, "hole_masses_by_direction_mₑ": {"at 14° from the normal to the ab plane": 2.9, "along b": 8.0, "at 14° from a": 15}, "hole_density_of_states_mass_mₑ": 6.8, "effective_density_of_valence_states_at_300_K_per_cm3": 4.4e+20, "valence_top_at": "Γ", "distance_to_the_next_valence_band_eV": 0.0}, "structure": {"cell": {"a": 14.651, "b": 8.621, "c": 6.403, "beta": 93.37}, "sites": [["Sr", "2a", 0, 0, 0], ["Sr", "4f", 0.25, 0.25, 0.5], ["Cd", "2d", 0, 0.5, 0.5], ["Br", "4i", 0.3517, 0, 0.7492], ["Br", "8j", 0.0816, 0.2641, 0.7507], ["Cl", "4i", 0.1698, 0, 0.2526]], "relaxed_in": "r²SCAN+rVV10", "starting_structure": "a calculated one from the Alexandria database"}, "ground_state": {"method": "r²SCAN+rVV10", "program": "dft", "energy_above_hull_meV_per_atom": 89, "magnetic_order": "none"}, "run_times": {"this_property": ["r²SCAN+rVV10 single point with band energies, 5 runs (12 atoms, 24 k-points): from 9 s (bands at 46 k-points) to 27 s (bands at 320 k-points) on 16 vCPUs (Intel Xeon), summing to 78 s.", "BoltzTraP2, band interpolation and Boltzmann transport (12 atoms, 7 bands, 502 irreducible k-points): 5 s on 4 vCPUs (AMD EPYC).", "Together these used 21 vCPU-minutes."]}}